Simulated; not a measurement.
{"formula": "RuP", "space_group": "Pnma", "property": "plasma frequency and Fermi velocity", "method": {"name": "r²SCAN", "program": "The DFT code and BoltzTraP2 26.3.1", "known_error": "In our tests on 28 metals, its plasma frequencies missed the measured ones by 13% in the median and were mostly too high, most of all in the magnets Fe and FeSn, at 1.7 and 2.6 times the measured."}, "notes": ["BoltzTraP2 interpolated the bands from 315 irreducible k-points. The sums over the Fermi surface are at 300 K, without spin–orbit coupling. The plasma frequency is Drude's, unscreened. All electrons are taken to have one mean free path λ, which isn't calculated. Correlations that make electrons heavier are left out.", "These are the figures of the magnetic order that is given, and can change much with that order."], "caution": "The crystal's structure or ground state is in some doubt; see the notes after the results.", "values": {"plasma_frequency_eV": 1.97, "rms_fermi_velocity_1e5_m_per_s": 3.2, "resistivity_times_mean_free_path_1e-16_ohm_m2": 47.8, "lowest_plasma_frequency_eV": 1.55, "highest_plasma_frequency_eV": 2.35, "resistivity_times_mean_free_path_along_best_axis_1e-16_ohm_m2": 38.6, "resistivity_times_mean_free_path_along_worst_axis_1e-16_ohm_m2": 54.8}, "structure": {"cell": {"a": 5.527, "b": 3.183, "c": 6.129}, "sites": [["Ru", "4c", 0.0122, 0.25, 0.2068], ["P", "4c", 0.3102, 0.25, 0.9341]], "relaxed_in": "r²SCAN", "starting_structure": "a calculated one from the Materials Project"}, "ground_state": {"method": "r²SCAN", "program": "dft", "energy_above_hull_meV_per_atom": 0, "magnetic_order": "antiferromagnetic"}, "notes_on_the_results": {"notes": ["The plasma frequency is 2.35 eV along c, 1.93 along a and 1.55 along b, with a root mean square of 1.97.", "The resistivity times λ is 38.6 × 10⁻¹⁶ Ω m² along c, 53.9 along a and 54.8 along b, with a harmonic mean of 47.8.", "The remaining notes are on the crystal's structure and ground state.", "DFT often gives a metal weak moments that the real one lacks, so this one's may not be real."]}, "run_times": {"this_property": ["r²SCAN single point with band energies, 3 runs (8 atoms, 792 k-points, spin-polarised): from 32 s (bands at 320 k-points) to 97 s (bands at 315 k-points) on 16 vCPUs, summing to 2.8 min.", "BoltzTraP2, band interpolation and Boltzmann transport, 2 runs (8 atoms, 8 bands): 7 s (126 irreducible k-points) and 7 s (315 irreducible k-points) on 4 vCPUs (Intel Xeon).", "Together these used 45 vCPU-minutes."]}}